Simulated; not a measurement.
{"series": "Ions by the loss of PH3 from InClₙ(PH3), in the gas", "what_changes": "the number of Cl ligands, n", "about": "These values are gathered from the members' own records, and the series may have further members that aren't given here. A pair of members is compared in the methods that have both. The methods disagree on it if two put it in opposite orders, each by more than any stated margin, and it's otherwise too close to tell if one is within that margin. Signs are counted likewise. A percentage is null where the mean size is within the margin. Agreement between methods doesn't show that they're right.", "quantities": [{"quantity": "the threshold at 0 K of dissociative ionisation, in eV", "methods_and_checks": ["A threshold is the least energy that an electron has to bring for the parts at rest, with no barrier or resonance calculated, and a negative one means that the step gives out energy. Single points in PySCF, in a triple-zeta basis with diffuse functions (quadruple zeta for CCSD(T)), on ωB97X-D3(BJ) structures, with a shared spin–orbit shift and, unless the value is vertical, zero-point energy. A member may never have been made. Each ion has the lowest form that any start reached. Other isomers weren't searched for, and may lie lower. The check that follows covers only the members that are marked as within it. On 16 measured thresholds of dissociative ionisation (of halomethanes, three hydrides and three carbonyls), ωB97M-V is off by a mean of 0.25 eV (2.1%), which passes the limit of 3% that was set beforehand, as do its trends."], "members": [{"member": "e⁻ + In(PH3) → In⁺ + PH3 + 2 e⁻", "ωB97M-V": 5.77, "PBE0-D3(BJ)": 5.99, "r²SCAN-D4": 6.11, "B2GP-PLYP-D3(BJ)": 5.87, "CCSD(T)": 5.78}, {"member": "e⁻ + InCl2(PH3) → InCl2⁺ + PH3 + 2 e⁻", "ωB97M-V": 8.52, "PBE0-D3(BJ)": 8.62, "r²SCAN-D4": 8.72, "B2GP-PLYP-D3(BJ)": 8.62, "CCSD(T)": 8.55}, {"member": "e⁻ + InCl3(PH3) → InCl3⁺ + PH3 + 2 e⁻", "ωB97M-V": 11.68, "PBE0-D3(BJ)": 11.56, "r²SCAN-D4": 11.49, "B2GP-PLYP-D3(BJ)": 11.78, "CCSD(T)": 11.8}], "agreement": {"margin": 0.05, "all methods": {"on_each_member's_sign": {"agree": 3, "disagree": 0}, "on_each_pair's_order": {"agree": 3, "disagree": 0}}, "PBE0-D3(BJ) against ωB97M-V": {"on_each_member's_sign": {"agree": 3, "disagree": 0}, "on_each_pair's_order": {"agree": 3, "disagree": 0}, "mean_difference": 0.0667, "mean_absolute_difference_as_percent_of_the_mean_size": 1.7, "mean_absolute_difference_in_changes_between_members_as_percent_of_their_mean_size": 5.8}, "r²SCAN-D4 against ωB97M-V": {"on_each_member's_sign": {"agree": 3, "disagree": 0}, "on_each_pair's_order": {"agree": 3, "disagree": 0}, "mean_difference": 0.117, "mean_absolute_difference_as_percent_of_the_mean_size": 2.8, "mean_absolute_difference_in_changes_between_members_as_percent_of_their_mean_size": 9.0}, "B2GP-PLYP-D3(BJ) against ωB97M-V": {"on_each_member's_sign": {"agree": 3, "disagree": 0}, "on_each_pair's_order": {"agree": 3, "disagree": 0}, "mean_difference": 0.1, "mean_absolute_difference_as_percent_of_the_mean_size": 1.2, "mean_absolute_difference_in_changes_between_members_as_percent_of_their_mean_size": 0.0}, "CCSD(T) against ωB97M-V": {"on_each_member's_sign": {"agree": 3, "disagree": 0}, "on_each_pair's_order": {"agree": 3, "disagree": 0}, "mean_difference": 0.0533, "mean_absolute_difference_as_percent_of_the_mean_size": 0.6, "mean_absolute_difference_in_changes_between_members_as_percent_of_their_mean_size": 1.9}}}, {"quantity": "the threshold at 0 K of dissociative attachment, with the electron on what remains, in eV", "methods_and_checks": ["A threshold is the least energy that an electron has to bring for the parts at rest, with no barrier or resonance calculated, and a negative one means that the step gives out energy. Single points in PySCF, in a triple-zeta basis with diffuse functions (quadruple zeta for CCSD(T)), on ωB97X-D3(BJ) structures, with a shared spin–orbit shift and, unless the value is vertical, zero-point energy. A member may never have been made. Each ion has the lowest form that any start reached. Other isomers weren't searched for, and may lie lower. Thresholds of attachment aren't checked against measurements."], "members": [{"member": "e⁻ + In(PH3) → In⁻ + PH3", "note": "One determinant may give only part of the spin–orbit lowering of the free In⁻, so thresholds that produce it may be too high.", "ωB97M-V": -0.23, "PBE0-D3(BJ)": -0.21, "r²SCAN-D4": -0.25, "B2GP-PLYP-D3(BJ)": -0.09, "CCSD(T)": -0.27}, {"member": "e⁻ + InCl2(PH3) → InCl2⁻ + PH3", "ωB97M-V": -2.88, "PBE0-D3(BJ)": -2.73, "r²SCAN-D4": -2.72, "B2GP-PLYP-D3(BJ)": -2.85, "CCSD(T)": -2.93}, {"member": "e⁻ + InCl3(PH3) → InCl3⁻ + PH3", "ωB97M-V": -1.75, "PBE0-D3(BJ)": -1.71, "r²SCAN-D4": -1.82, "B2GP-PLYP-D3(BJ)": -1.64, "CCSD(T)": -1.72}], "agreement": {"margin": 0.05, "all methods": {"on_each_member's_sign": {"agree": 3, "disagree": 0}, "on_each_pair's_order": {"agree": 3, "disagree": 0}}, "PBE0-D3(BJ) against ωB97M-V": {"on_each_member's_sign": {"agree": 3, "disagree": 0}, "on_each_pair's_order": {"agree": 3, "disagree": 0}, "mean_difference": 0.07, "mean_absolute_difference_as_percent_of_the_mean_size": 4.3, "mean_absolute_difference_in_changes_between_members_as_percent_of_their_mean_size": 4.9}, "r²SCAN-D4 against ωB97M-V": {"on_each_member's_sign": {"agree": 3, "disagree": 0}, "on_each_pair's_order": {"agree": 3, "disagree": 0}, "mean_difference": 0.0233, "mean_absolute_difference_as_percent_of_the_mean_size": 5.1, "mean_absolute_difference_in_changes_between_members_as_percent_of_their_mean_size": 8.7}, "B2GP-PLYP-D3(BJ) against ωB97M-V": {"on_each_member's_sign": {"agree": 3, "disagree": 0}, "on_each_pair's_order": {"agree": 3, "disagree": 0}, "mean_difference": 0.0933, "mean_absolute_difference_as_percent_of_the_mean_size": 5.8, "mean_absolute_difference_in_changes_between_members_as_percent_of_their_mean_size": 4.2}, "CCSD(T) against ωB97M-V": {"on_each_member's_sign": {"agree": 3, "disagree": 0}, "on_each_pair's_order": {"agree": 3, "disagree": 0}, "mean_difference": -0.02, "mean_absolute_difference_as_percent_of_the_mean_size": 2.5, "mean_absolute_difference_in_changes_between_members_as_percent_of_their_mean_size": 3.0}}}]}